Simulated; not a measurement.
{"formula": "Ti2Cu", "space_group": "I4/mmm", "property": "lattice thermal conductivity", "of": {"temperature_K": 300}, "method": {"name": "the phonons' Boltzmann equation with three-phonon, four-phonon and isotope scattering but none by electrons, and wave-like tunnelling between branches, on forces from r²SCAN", "program": "The DFT code, phono3py 4.13 and FourPhonon 1.3, with our own scripts for the force constants", "known_error": "In our test on six metals, against the lattice's part in published calculations that have the electrons' scattering, three came within 15% and three were about 2 to 4 times too high, and four carbides and nitrides that we checked for their high values were 4 to 9 times too high."}, "notes": ["The conductivity is a mean over directions, for the perfect lattice as it is at 0 K, whether or not that survives to this temperature.", "The force constants were fitted to the forces in 88 randomly displaced supercells, without the long-range forces of Born charges, which need a gap.", "In r²SCAN the crystal has no gap, or one of under 0.1 eV. Heat that electrons carry, which is most of a good metal's, is left out, and so is their scattering of phonons. In our test, InAs, InSb and black phosphorus, whose calculated gaps are under 0.1 eV, came within 13% of their measured conductivities. Cu, TiC and θ-TaN came within 15% of the lattice's part in published calculations that have that scattering, but W was 4 times as high. Al was about 2 to 3.5 times as high as published even without it.", "The strongest bonds set the cubic forces' share, which says little of a loosely held atom.", "The carriers' medians are weighted by the heat that each mode carries, and that of the free path needn't be the product of the other two. These medians follow whichever modes still carry the heat, so more scattering can raise them.", "Branches are counted from the lowest at each wavevector.", "The phonons' mesh has 7,406 wavevectors, and a listed mode's share of the heat is that of all its equivalent wavevectors together. The modes nearest Γ also stand for the longer waves that the mesh misses, so their shares, and those of the lowest frequencies, depend on the mesh.", "Tunnelling between branches is in the conductivity, and is left out of the shares of the heat and of the medians. Tunnelling isn't calculated again for any figure in grains, with one isotope or without four-phonon scattering.", "The grains' walls are taken to scatter every phonon.", "The heat capacity and the diffusivity too are the vibrations' alone.", "The supercells' electrons are smeared by 0.2 eV, which weakens any anomaly that comes from the Fermi surface.", "Wavevectors q are in the reciprocal axes of the conventional cell."], "structure": {"cell": {"a": 2.922, "c": 10.681}, "sites": [["Ti", "4e", 0, 0, 0.3387], ["Cu", "2a", 0, 0, 0]], "relaxed_in": "r²SCAN", "starting_structure": "a calculated one from the Materials Project"}, "values": {"conductivity_W_per_m_K": 7.9, "conductivity_by_axis_W_per_m_K": {"a": 8.4, "b": 8.4, "c": 6.8}, "isotopically_pure_conductivity_W_per_m_K": 8.0, "conductivity_in_100_nm_grains_W_per_m_K": 6.0, "lattice_thermal_diffusivity_mm2_per_s": 3.1, "isochoric_heat_capacity_MJ_per_m3_K": 2.52, "heat_carriers": {"median_free_path_nm": 14, "median_speed_km_per_s": 3.0, "median_lifetime_ps": 4.5, "percent_of_heat_capacity_that_carries_half_the_heat": 2.7}, "frequency_below_which_heat_is_carried_cm-1": {"50%": 83, "90%": 222}, "percent_of_heat_by_frequency_cm-1": {"0 to 25": 7, "25 to 50": 18, "50 to 75": 19, "75 to 100": 17, "100 to 125": 9, "125 to 150": 4, "150 to 175": 5, "175 to 200": 5, "200 to 225": 6, "225 to 250": 5, "over 250": 5}, "percent_of_heat_by_branch": {"1": 22, "2": 20, "3": 29, "4": 8, "5": 6, "6": 7, "7 to 9": 7}, "modes_that_carry_the_most_heat": [{"branch": 3, "at": "q = (1/23, 0, 0)", "equivalent_wavevectors": 4, "frequency_cm-1": 30, "speed_km_per_s": 5.9, "lifetime_ps": 97, "percent_of_heat": 4.2}, {"branch": 3, "at": "q = (0, 0, 1/7)", "equivalent_wavevectors": 2, "frequency_cm-1": 24, "speed_km_per_s": 5.4, "lifetime_ps": 190, "percent_of_heat": 2.8}, {"branch": 3, "at": "q = (1/23, 0, 1/7)", "equivalent_wavevectors": 8, "frequency_cm-1": 43, "speed_km_per_s": 6.4, "lifetime_ps": 22, "percent_of_heat": 1.8}, {"branch": 3, "at": "q = (1/23, 1/23, 0)", "equivalent_wavevectors": 4, "frequency_cm-1": 40, "speed_km_per_s": 5.6, "lifetime_ps": 45, "percent_of_heat": 1.4}, {"branch": 3, "at": "q = (2/23, 1/23, 1/7)", "equivalent_wavevectors": 16, "frequency_cm-1": 72, "speed_km_per_s": 5.8, "lifetime_ps": 12, "percent_of_heat": 1.2}, {"branch": 1, "at": "q = (1/23, 1/23, 0)", "equivalent_wavevectors": 4, "frequency_cm-1": 24, "speed_km_per_s": 3.4, "lifetime_ps": 94, "percent_of_heat": 1.1}, {"branch": 3, "at": "q = (1/23, 1/23, 1/7)", "equivalent_wavevectors": 8, "frequency_cm-1": 52, "speed_km_per_s": 6.2, "lifetime_ps": 15, "percent_of_heat": 1.0}, {"branch": 1, "at": "q = (1/23, 0, 0)", "equivalent_wavevectors": 4, "frequency_cm-1": 14, "speed_km_per_s": 2.8, "lifetime_ps": 100, "percent_of_heat": 1.0}], "heat_capacity_weighted_anharmonic_linewidth_percent_of_frequency": 2.1, "cubic_forces_at_classical_thermal_displacements_percent_of_harmonic": 13, "four_phonon_percent_of_heat_carrying_phonons_scattering": 12, "tunnelling_percent_of_conductivity": 2}, "ground_state": {"method": "r²SCAN", "program": "dft", "energy_above_hull_meV_per_atom": 0, "magnetic_order": "none"}, "notes_on_the_results": {"notes": ["The conductivity would be 17% higher without four-phonon scattering, and 1% lower in the relaxation-time approximation.", "Our own correction for the longest sound waves, which phono3py's mesh samples poorly, gives 7% of the conductivity.", "A separate calculation of its harmonic spectrum, by frozen waves, found no imaginary mode at its own wavevectors."]}, "run_times": {"this_property": ["Drawing of randomly displaced supercells: 1 s on 4 vCPUs (Intel Xeon).", "r²SCAN single point, 90 runs: from 24 s (18 atoms, 75 k-points) to 3.0 min (30 atoms, 108 k-points) on 16 vCPUs, summing to 88 min.", "r²SCAN single point, 2 runs (18 atoms, 60 k-points): 68 to 78 s each on 4 vCPUs (Intel Xeon).", "phono3py and FourPhonon, phonon Boltzmann transport with three-phonon scattering and randomly sampled four-phonon processes, after a fit of force constants to given forces (3 atoms, 7,406 three-phonon q-points): 8.0 min on 16 vCPUs (AMD EPYC).", "Together these used 26 vCPU-hours."]}}